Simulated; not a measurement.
{"formula": "MnCu5Al6", "space_group": "Immm", "property": "Bader charges", "method": {"name": "r²SCAN, with Bader's analysis of the density", "program": "our DFT code", "known_error": "In our tests on over 100 crystals, our DFT code's and VASP's mean charges of an element differed by 0.01 e in the median, and by about 0.3 e at most, in perchlorates, where our DFT code's match a calculation with all the electrons."}, "notes": ["Sites are numbered by element in the order of the structure's list, and are given only where an element's atoms differ by 0.05 e or more.", "A Bader charge is not an oxidation state: in a salt it's usually smaller, and in an alloy it also counts how the atoms share the space.", "Our own script averages the atoms' charges, and gives any maximum of the density on a bond between two like atoms of a non-metal or metalloid to those atoms.", "Electrons between the atoms, as in an electride, count as an atom's unless the density has a maximum there.", "The remaining notes are on the crystal's structure and ground state.", "r²SCAN can give a metal moments that are too large, or that the real one lacks, and can choose the wrong order."], "values": {"mean_charges_e": {"Mn": -1.3, "Cu": -1.4, "Al": 1.38}, "charges_of_unlike_sites_e": {"Cu1": -1.41, "Cu2": -1.49, "Cu3": -1.3}, "mean_basin_volumes_Å3": {"Mn": 17.9, "Cu": 17.5, "Al": 8.3}}, "structure": {"cell": {"a": 4.102, "b": 6.064, "c": 12.473}, "sites": [["Mn", "2a", 0, 0, 0], ["Cu", "2d", 0.5, 0, 0.5], ["Cu", "4i", 0, 0, 0.3301], ["Cu", "4j", 0.5, 0, 0.1662], ["Al", "4h", 0, 0.2461, 0.5], ["Al", "8l", 0, 0.2503, 0.1656]], "relaxed_in": "r²SCAN", "starting_structure": "a calculated one from the Alexandria database"}, "ground_state": {"method": "r²SCAN", "program": "our DFT code", "energy_above_hull_meV_per_atom": 33, "magnetic_order": "ferromagnetic"}, "run_times": {"this_property": ["Our DFT code, r²SCAN single point with Bader charges (12 atoms, 560 k-points, spin-polarised): 47 s on 16 vCPUs (AMD EPYC)."]}}